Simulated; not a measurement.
{"formula": "SnGe2Te3", "space_group": "Immm", "property": "electric field gradients and quadrupole couplings", "method": {"name": "r²SCAN+rVV10", "program": "dft", "known_error": "These runs use's own PAW data, which differ from the ground state's."}, "notes": ["The gradients are for atoms at rest. Vzz is the tensor's principal value of largest size. A coupling is the size of eQVzz/h, for the isotope's tabulated quadrupole moment Q (Stone, IAEA, INDC(NDS)-0833, 2021). A site's number counts its element's sites in the structure's order.", "Spin–orbit coupling is left out, which can move the gradients at and beside Sn and Te. In our tests it moved some heavy elements' by next to nothing, and Bi's in Bi₂Se₃ by over half."], "caution": "Some of these results are doubtful; see the notes after them.", "values": {"sites": {"Sn": {"Vzz_1e21_V_per_m2": -2.98, "asymmetry": 0.07}, "Ge": {"Vzz_1e21_V_per_m2": 1.17, "asymmetry": 0.0, "Vzz_axis": "along b (towards a neighbouring Te)", "isotope": "73Ge", "quadrupole_coupling_size_MHz": 5.53, "highest_NQR_line_MHz": 0.921}, "Te1": {"Vzz_1e21_V_per_m2": 1.48, "asymmetry": 0.55}, "Te2": {"Vzz_1e21_V_per_m2": -0.68, "asymmetry": 0.45}}}, "structure": {"cell": {"a": 4.287, "b": 6.089, "c": 12.898}, "sites": [["Sn", "2a", 0, 0, 0], ["Ge", "4i", 0, 0, 0.3347], ["Te", "2d", 0.5, 0, 0.5], ["Te", "4j", 0.5, 0, 0.1762]], "relaxed_in": "r²SCAN+rVV10", "starting_structure": "a calculated one from the Alexandria database"}, "ground_state": {"method": "r²SCAN+rVV10", "program": "dft", "energy_above_hull_meV_per_atom": 47, "magnetic_order": "none"}, "notes_on_the_results": {"notes": ["By Löwdin's projections in the DFT code, Ge's p orbital along the axis of Vzz holds 0.71 electrons, and the two across it 0.72 each on average. These counts move charge from anions to cations, so they compare only between sites with like neighbours, and to about 0.03 electron. In our tests an imbalance of under 0.2 electron followed the gradient poorly.", "At Sn, Te1 and Te2, a coarser mesh of k-points may change the gradient by up to a quarter, or by 0.04 × 10²¹ V/m² where it is small.", "The remaining notes are on the crystal's structure and ground state.", "Another structure of this formula, one from OQMD in space group P-3m1, lies 7 meV per atom below the crystal.", "The ground state's bands, in r²SCAN+rVV10, touch or overlap only slightly, and that functional can close a real gap."]}, "run_times": {"this_property": ["r²SCAN+rVV10 single point with electric field gradients (6 atoms, 2,560 k-points): 2.7 min on 4 vCPUs (Intel Xeon).", "r²SCAN+rVV10 single point with electric field gradients on a coarser k-mesh as a check (6 atoms, 1,125 k-points): 47 s on 4 vCPUs (Intel Xeon).", "r²SCAN+rVV10 single point (6 atoms, 240 k-points): 16 s on 4 vCPUs (AMD EPYC).", "Together these used 15 vCPU-minutes."]}}